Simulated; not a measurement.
{"formula": "LaNiP", "space_group": "I4_1md", "property": "plasma frequency and Fermi velocity", "method": {"name": "r²SCAN", "program": "The DFT code and BoltzTraP2 26.3.1", "known_error": "In our tests on 28 metals, its plasma frequencies missed the measured ones by 13% in the median and were mostly too high, most of all in the magnets Fe and FeSn, at 1.7 and 2.6 times the measured."}, "notes": ["BoltzTraP2 interpolated the bands from 161 irreducible k-points. The sums over the Fermi surface are at 300 K, without spin–orbit coupling. The plasma frequency is Drude's, unscreened. All electrons are taken to have one mean free path λ, which isn't calculated. Correlations that make electrons heavier are left out."], "values": {"plasma_frequency_eV": 1.85, "rms_fermi_velocity_1e5_m_per_s": 2.13, "resistivity_times_mean_free_path_1e-16_ohm_m2": 34.0, "lowest_plasma_frequency_eV": 1.68, "highest_plasma_frequency_eV": 1.93, "resistivity_times_mean_free_path_along_best_axis_1e-16_ohm_m2": 29.6, "resistivity_times_mean_free_path_along_worst_axis_1e-16_ohm_m2": 48.3}, "structure": {"cell": {"a": 4.064, "c": 13.86}, "sites": [["La", "4a", 0, 0, 0], ["Ni", "4a", 0, 0, 0.412], ["P", "4a", 0, 0, 0.5818]], "relaxed_in": "r²SCAN", "starting_structure": "a calculated one from the Alexandria database"}, "ground_state": {"method": "r²SCAN", "program": "dft", "energy_above_hull_meV_per_atom": 11, "magnetic_order": "none"}, "notes_on_the_results": {"notes": ["The plasma frequency is 1.93 eV in the ab plane and 1.68 along c, with a root mean square of 1.85. On their own k-mesh, these sums have 0.55 states per eV and atom at the Fermi level.", "The resistivity times λ is 29.6 × 10⁻¹⁶ Ω m² in the ab plane and 48.3 along c, with a harmonic mean of 34.0.", "The remaining notes are on the crystal's structure and ground state.", "The crystal lies 11 meV per atom above another structure of this formula, in space group P6_3/mmc."]}, "run_times": {"this_property": ["r²SCAN single point with band energies, 2 runs (6 atoms, 400 k-points): 14 s (bands at 87 k-points) and 19 s (bands at 161 k-points) on 4 vCPUs (AMD EPYC).", "r²SCAN single point with band energies (6 atoms, 400 k-points, bands at 320 k-points): 8 s on 16 vCPUs (AMD EPYC).", "BoltzTraP2, band interpolation and Boltzmann transport, 2 runs (6 atoms, 5 bands): 3 s (87 irreducible k-points) and 3 s (161 irreducible k-points) on 4 vCPUs (AMD EPYC).", "Together these used 4.7 vCPU-minutes."]}}